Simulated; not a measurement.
{"formula": "SrLaPd2Sb2", "space_group": "P-3m1", "property": "Mössbauer parameters", "of": {"nucleus": "121Sb"}, "method": {"name": "r²SCAN+rVV10", "program": "dft", "known_error": "In our tests its isomer shifts missed 16 measured ones by 0.5 mm/s on average, and its quadrupole couplings missed 83 measured ones of various elements, three of them Sb's, by 10% in the median."}, "notes": ["The parameters are for atoms at rest. Velocities are for the γ ray of 37.13 keV. The coupling is eQVzz, for the ground level's tabulated quadrupole moment Q of −543 mb (Stone, IAEA, INDC(NDS)-0833, 2021).", "The isomer shift is against InSb, from the density at the nucleus by a straight line that is fitted to the measured shifts of 16 sites. In our tests that line put InSb itself at +0.47 mm/s, and not at zero. How well it ranks similar crystals hasn't been tested.", "Spin–orbit coupling is left out, which can move the gradients at and beside Sb. In our tests it moved some heavy elements' by next to nothing, and Bi's in Bi₂Se₃ by over half."], "structure": {"cell": {"a": 4.56, "c": 8.695}, "sites": [["Sr", "1a", 0, 0, 0], ["La", "1b", 0, 0, 0.5], ["Pd", "2d", "1/3", "2/3", 0.2598], ["Sb", "2d", "1/3", "2/3", 0.7424]], "relaxed_in": "r²SCAN+rVV10", "starting_structure": "a guess, made by putting other elements into another crystal's structure, and relaxing or resizing it with learned potentials"}, "values": {"sites": {"Sb": {"isomer_shift_mm_per_s": 1.84, "quadrupole_coupling_mm_per_s": 5.91, "Vzz_1e21_V_per_m2": -13.5, "asymmetry": 0, "Vzz_axis": "along c"}}}, "ground_state": {"method": "r²SCAN+rVV10", "program": "dft", "energy_above_hull_meV_per_atom": 0, "magnetic_order": "none"}, "notes_on_the_results": {"notes": ["By Löwdin's projections, Sb's valence shell holds 1.48 s and 3.81 p electrons, of which the p orbital along the axis of Vzz holds 1.39 electrons, and the two across it 1.21 each on average. These counts move charge from anions to cations, so they compare only between sites with like neighbours, and to about 0.03 electron. In our tests an imbalance of under 0.2 electron followed the gradient poorly. In a few test crystals an s electron was worth about −19 mm/s of shift, and a p electron +1."]}, "run_times": {"this_property": ["r²SCAN+rVV10 single point with electric field gradients, 2 runs (6 atoms): 10 s (1,536 k-points) and 16 s (3,087 k-points) on 16 vCPUs (AMD EPYC).", "r²SCAN+rVV10 single point (6 atoms, 726 k-points): 25 s on 4 vCPUs (AMD EPYC).", "Together these used 8.6 vCPU-minutes."]}}